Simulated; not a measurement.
{"formula": "Ca2PtAs2", "space_group": "C2/m", "property": "Bader charges", "method": {"name": "r²SCAN, with Bader's analysis of the density", "program": "our DFT code", "known_error": "In our tests on over 100 crystals, our DFT code's and VASP's mean charges of an element differed by 0.01 e in the median, and by about 0.3 e at most, in perchlorates, where our DFT code's match a calculation with all the electrons."}, "notes": ["Sites are numbered by element in the order of the structure's list, and are given only where an element's atoms differ by 0.05 e or more.", "A Bader charge is not an oxidation state: in a salt it's usually smaller, and in an alloy it also counts how the atoms share the space.", "Our own script averages the atoms' charges, and gives any maximum of the density on a bond between two like atoms of a non-metal or metalloid to those atoms.", "Electrons between the atoms, as in an electride, count as an atom's unless the density has a maximum there.", "The values leave out spin–orbit coupling."], "structure": {"cell": {"a": 10.631, "b": 4.356, "c": 10.804, "beta": 115.86}, "sites": [["Ca", "4i", 0.0913, 0, 0.4003], ["Ca", "4i", 0.2949, 0, 0.8599], ["Pt", "4i", 0.4364, 0, 0.1864], ["As", "4i", 0.0282, 0, 0.8994], ["As", "4i", 0.3744, 0, 0.3866]], "relaxed_in": "r²SCAN", "starting_structure": "a calculated one from the Alexandria database"}, "values": {"mean_charges_e": {"Ca": 1.43, "Pt": -1.1, "As": -0.88}, "charges_of_unlike_sites_e": {"Ca1": 1.4, "Ca2": 1.45, "As1": -0.62, "As2": -1.13}, "mean_basin_volumes_Å3": {"Ca": 14.0, "Pt": 28.0, "As": 28.2}}, "ground_state": {"method": "r²SCAN", "program": "our DFT code", "energy_above_hull_meV_per_atom": 78, "magnetic_order": "none"}, "run_times": {"this_property": ["Our DFT code, r²SCAN single point with Bader charges (10 atoms, 480 k-points): 16 s on 16 vCPUs (AMD EPYC)."]}}